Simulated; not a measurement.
{"formula": "Hg4ZnTe5", "space_group": "R3m", "property": "surface energy and work function", "of": {"face": "(1 0 -1 1)", "terminations": ["half a plane of Hg, with Te at 0.20 Å, Hg at 0.80 Å, Te at 1.00 Å, Hg at 1.58 Å, Te at 1.77 Å and Zn at 2.36 Å beneath it as cut", "half a plane of Hg, with Te at 0.58 Å, Hg at 0.77 Å, Te at 1.38 Å and Zn at 1.57 Å beneath it as cut"]}, "method": {"name": "r²SCAN+rVV10 on a slab", "program": "dft", "known_error": "In our r²SCAN tests, work functions were 0.2 eV too low on average and up to 0.7 (37 faces of 16 crystals), and five elements' mean surface energies within 21% of measurement; compounds' are untested."}, "notes": ["The surface stress is rough: in our test on one face of a metal, it went from 0.8 to 1.9 N/m with the mesh and the thickness.", "The cut leaves half of one plane on each side, and a face that ends in a whole plane can have very different values.", "The cut breaks 7.1 Hg–Te (2.81 Å) and 1.2 Zn–Te (2.73 Å) bonds per nm², for the two new faces together.", "The slab's two sides differ, so its energy and stress are their means, and any pair of numbers is in the order of the terminations.", "The slab is bare and stoichiometric. A learned potential (PET-OMat) chose its cut and starting positions, from which r²SCAN+rVV10 relaxed it, with its middle held. A reconstruction may have been missed, and no other thickness was tried.", "The values leave out spin–orbit coupling."], "caution": "Some of these results are doubtful; see the notes after them.", "structure": {"cell": {"a": 4.548, "c": 55.91}, "sites": [["Hg", "3a", 0, 0, 0], ["Hg", "3a", 0, 0, 0.1967], ["Hg", "3a", 0, 0, 0.4015], ["Hg", "3a", 0, 0, 0.5984], ["Zn", "3a", 0, 0, 0.7998], ["Te", "3a", 0, 0, 0.1462], ["Te", "3a", 0, 0, 0.3513], ["Te", "3a", 0, 0, 0.5482], ["Te", "3a", 0, 0, 0.7527], ["Te", "3a", 0, 0, 0.9497]], "relaxed_in": "r²SCAN+rVV10", "starting_structure": "a calculated one from the Materials Project", "slab": {"atoms": 60, "thickness_A": 11.8, "surface_cell": {"a": 9.1, "b": 18.82, "gamma": 96.9}}}, "values": {"mean_surface_energy_J_per_m2": 0.38, "work_function_eV": null, "mean_tensile_surface_stress_averaged_over_directions_N_per_m": 0.2, "outer_atoms_move_out_from_slab_middle_A": [{"Hg": -0.97}, {"Hg": -1.12}]}, "ground_state": {"method": "r²SCAN+rVV10", "program": "dft", "energy_above_hull_meV_per_atom": 14, "magnetic_order": "none"}, "notes_on_the_results": {"notes": ["The crystal has next to no gap, but the slab has one of 0.33 eV, and its Fermi level is taken at the middle of that. So its levels are unreliable, and aren't given as values.", "Relaxing forms new Hg–Te bonds of 3.05 Å in place of severed ones.", "It moves Hg atoms by up to 2.2 Å, so the values are of a face that has rearranged, and may no longer end as it was cut.", "The atoms of so soft a crystal can stay where the learned potential left them, with forces under the limit, so the outer atoms' moves are unsure.", "Another cut of this face gives 0.42 J/m², as the mean of its two sides.", "The remaining notes are on the crystal's structure and ground state.", "The ground state's bands, in r²SCAN+rVV10, touch or overlap only slightly, and that functional can close a real gap."]}, "run_times": {"this_property": ["The learned potential PET-OMat, first guess at the structure, which DFT may not use (10 atoms): 7 s on 4 vCPUs (AMD EPYC).", "The learned potential PET-OMat, screening and relaxations of candidate slabs, 3 runs (at most 112 atoms): from 1.9 min (1 face) to 3.8 min (14 faces) on 16 vCPUs, summing to 8.3 min.", "r²SCAN+rVV10 relaxation in a fixed cell (50 atoms, 10 k-points, cell with vacuum, 5 steps): 8 s on one H100 GPU.", "r²SCAN+rVV10 single point (50 atoms, 21 k-points, cell with vacuum): 3.0 min on 16 vCPUs (Intel Xeon).", "r²SCAN+rVV10 single point (10 atoms, 609 k-points): 2.8 min on 4 vCPUs (Intel Xeon 6975P-C).", "r²SCAN+rVV10 single point with band energies (50 atoms, 21 k-points, bands at 11 k-points, cell with vacuum): 9 s on one H100 GPU.", "r²SCAN+rVV10 relaxation in a fixed cell, 4 runs (cell with vacuum): from 2.6 min (30 atoms, 16 k-points, 7 steps) to 14 min (60 atoms, 8 k-points, 14 steps) on 16 vCPUs (Intel Xeon), summing to 26 min.", "r²SCAN+rVV10 single point, 8 runs: from 54 s (10 atoms, 612 k-points) to 9.9 min (60 atoms, 18 k-points, cell with vacuum) on 16 vCPUs, summing to 27 min.", "r²SCAN+rVV10 single point with band energies (60 atoms, 18 k-points, bands at 10 k-points, cell with vacuum): 7.8 min on 16 vCPUs (Intel Xeon).", "Together these used 19 vCPU-hours and 17 s of an H100.", "These runs were for 5 cuts of its faces together."]}}